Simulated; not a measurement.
{"formula": "Fr2NiI5", "space_group": "I4mm", "property": "band gap", "method": {"name": "HSE06, without phonons or spin–orbit coupling", "program": "dft", "known_error": "In our tests on 44 magnetic insulators of 3d metals, HSE06 missed the measured gap, mostly an edge of absorption, by 0.7 eV on average, and was usually too wide."}, "notes": ["The least direct gap is taken within one spin.", "Spin–orbit coupling, which is left out, may narrow or close this gap.", "In our tests on 207 iodides, it took 0.2 eV off the gap in the median, and up to 0.5.", "HSE06 can hold up moments and open a false gap in a compound that is really a metal, as many with one d electron or a mixed valence are.", "HSE06 with spin–orbit coupling isn't set up here for magnets.", "Coordinates of k are in the reciprocal axes of the conventional cell.", "The remaining notes are on the crystal's structure and ground state.", "Nearly all the compounds of Fr from which the hull is built are copies of like elements' compounds, so a missing competing phase is likelier than usual.", "r²SCAN+U+rVV10 can choose the wrong magnetic order, or give one to a crystal that really has none."], "structure": {"cell": {"a": 8.192, "c": 10.856}, "sites": [["Fr", "4b", 0, 0.5, 0], ["Ni", "2a", 0, 0, 0.2109], ["I", "2a", 0, 0, 0.9649], ["I", "8c", 0.2249, 0.2249, 0.251]], "relaxed_in": "r²SCAN+U+rVV10 (U = 2.4 eV on Ni)", "starting_structure": "a guess, made by putting other elements into another crystal's structure, with its cell estimated from like compounds, by learned potentials and a fit to DFT's volumes"}, "values": {"band_gap_eV": 0.43, "gap_type": "indirect", "valence_top_at": "Γ", "conduction_bottom_at": "zone-boundary point k = (0.5, 0.5, 0.5)", "least_direct_gap_eV": 0.55, "least_direct_gap_at": "zone-boundary point k = (0.5, 0.5, 0)", "band_gap_with_spin_orbit_eV": null, "sizes_of_the_largest_moments_within_atomic_spheres_μB": {"Ni": 1.3}}, "ground_state": {"method": "r²SCAN+U+rVV10", "program": "dft", "energy_above_hull_meV_per_atom": 90, "band_gap_eV": 0.1, "band_gap_with_spin_orbit_eV": 0.0, "magnetic_order": "ferromagnetic"}, "notes_on_the_results": {"notes": ["Both edges belong to the majority spin."]}, "run_times": {"this_property": ["HSE06 single point with band energies, 3 runs (8 atoms, 3×3×3 k-mesh, spin-polarised): from 49 s (bands at 4 k-points) to 59 s (bands at 7 k-points) on 32 vCPUs (Intel Xeon), summing to 2.8 min.", "PBEsol+U single point, 2 runs (8 atoms, 2×2×2 k-mesh, spin-polarised): 20 to 25 s each on 4 vCPUs (Intel Xeon).", "PBEsol+U search for the lowest filling of the orbitals (8 atoms, 2×2×2 k-mesh, spin-polarised, light settings): 38 s on 4 vCPUs (Intel Xeon).", "Together these used 94 vCPU-minutes."]}}